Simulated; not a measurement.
{"material": "amorphous SiO₂/largely crystalline HfO₂ with an oxide layer of 75% Pr and 25% Zr", "family": "dipole layers between amorphous silica and largely crystalline hafnia", "design": {"dopant": "Zr", "codopant": "Pr", "share": 75}, "added_cations_1e14_per_cm2": {"Pr": 5.44, "Zr": 1.81}, "method": "Learned potentials made this structure. NEP89 quenched the two films, and PET-MAD relaxed them, and then, with every mass set to 25 u, melted the middle of the stack at 5000 K, held it at 3200 K for 4.5 ps, cooled it to 1400 K in 9 ps and then to 100 K, and relaxed it. r²SCAN in our DFT code at 500 eV (PAW, Γ point, dipole correction) then relaxed it for up to 12 steps, towards 0.12 eV/Å. Atoms tagged 0 stayed where the potentials put them, and those tagged 2 moved as one body. The undoped stacks' and crystalline oxides' values were calculated beforehand in our DFT code, with the same PAW files. A threshold shift is the vacuum step of a blank, which is the same stack with a layer of HfO₂, less this stack's. The learned potential is poor for open 4f shells, so it melted La in place of Pr, and only the DFT relaxation tells the two apart. There Pr is trivalent, with its 4f electrons held in the core, so their levels are left out of the gap.", "check_against_measurements": "This method missed its check: for six elements, differences between mean shifts were 0.32 V off, where 0.25 was allowed and predicting no change gives 0.44. That supports a large change's direction, and not its size. The other quantities are unchecked. No measured shift was compared for Pr. No measured shift was compared for Zr.", "limits": "There is no silicon channel, gate metal or fixed charge, and the layer was put at the interface by hand. The potentials have no explicit long-range electrostatics. PET-MAD's energies favour large dipoles more than r²SCAN's do, so it probably exaggerates differences between layers. The slab's free faces can set its gap. The melt's height is fixed by an assumed volume for each oxide, which the added thickness mostly repeats.", "note": "This is one small glass. Its step scatters from glass to glass by 0.6 to 1.2 V, depending on the layer, so only the mean of many is a prediction. A state's shares are as our DFT code divides it among the atoms, and another division would give other shares.", "caution": "Some of these results are doubtful; see the notes after them.", "zero_of_the_shifts": "The blank only adds HfO₂ to HfO₂, which should shift nothing, yet its vacuum step lies 0.26 ± 0.05 V from that of the stack with no layer, for an unknown cause. So the zero of these shifts is unsure by about that much, and those from the blank were mostly more negative than the measured ones.", "threshold_shift_of_all_cells_V": {"mean": -0.411, "standard_error": 0.062, "cells": 128, "mean_from_the_stack_with_no_layer": -0.146}, "r2SCAN": {"vacuum_step_hafnia_less_silica_eV": -2.406, "slab_gap_eV": 3.692, "highest_filled_state_shares": {"Si": 0.04, "O": 0.95, "Hf": 0.0, "Zr": 0.0, "Pr": 0.01}, "lowest_empty_state_shares": {"Si": 0.0, "O": 0.44, "Hf": 0.38, "Zr": 0.02, "Pr": 0.16}, "threshold_shift_V": 0.004, "largest_force_left_eV_per_angstrom": 0.093, "dopants": {"Pr": {"effective_coordination_number": 5.73, "oxygen_bond_angstrom": 2.43, "share_of_its_oxygens_on_Si": 0.34, "share_of_its_oxygens_on_Hf": 0.72}, "Zr": {"effective_coordination_number": 5.18, "oxygen_bond_angstrom": 2.066, "share_of_its_oxygens_on_Si": 0.36, "share_of_its_oxygens_on_Hf": 0.64}}, "Si_O_Si_bridges": 41, "oxygens_on_one_Si": 14, "O_O_bonds": 0}, "structure_from_the_learned_potentials": {"cell_angstrom": [10.5, 10.5, 29.0], "elements": "Si O O O O O Si Si Si O O Si O O O O Si O Si O O Si Si O O O Si O O Si O O Si Si O Si O Si O O Si Si Si O O O O O Si O O O O O O O O O Si O O O Si O Si O Si O O O Si O Hf Hf Hf O O O O O O O O O O O O Hf Hf Hf O O Hf Hf Hf O Hf Hf O Hf Hf O O O O O Hf O O O Hf Hf O Hf O O O Hf O Hf O O O O O O O O Hf O O O O O O Hf Hf Hf O Hf O O O O O O Zr O O O O O O O O Pr Pr O Pr O Pr O Zr Pr Pr", "tags": "111000101110100101011000000101000111100011001001010100101011011010010101222211222112211111121122212121211122111121112212211112222212212122211122111111111111111111111", "positions_angstrom": [[10.15, 3.09, 12.433], [8.94, 5.27, 9.681], [4.702, 0.116, 9.826], [1.648, 9.165, 5.428], [3.771, 7.743, 5.05], [7.476, 1.032, 5.691], [3.568, 2.476, 14.088], [8.667, 5.42, 8.104], [9.743, 5.347, 14.479], [10.244, 9.513, 12.449], [7.021, 1.502, 12.606], [5.131, 8.196, 5.837], [8.266, 10.384, 11.206], [7.151, 5.95, 7.984], [3.136, 3.356, 6.993], [3.236, 4.792, 11.312], [9.757, 3.975, 6.082], [8.392, 6.219, 14.801], [4.71, 3.02, 6.965], [2.659, 8.569, 14.894], [1.846, 4.304, 9.186], [0.182, 9.459, 6.044], [2.316, 7.725, 5.746], [6.136, 0.165, 7.713], [9.752, 8.157, 5.706], [8.655, 4.036, 7.27], [6.038, 0.501, 6.153], [7.634, 6.979, 12.036], [9.465, 2.635, 5.276], [1.707, 4.626, 10.779], [4.958, 1.707, 6.027], [1.26, 6.576, 5.327], [10.224, 6.617, 5.891], [4.254, 9.172, 10.58], [4.189, 2.502, 18.048], [7.827, 1.456, 11.176], [9.013, 2.536, 11.36], [5.891, 5.716, 6.995], [1.317, 1.88, 8.295], [0.708, 3.971, 6.799], [5.648, 1.159, 8.978], [6.266, 2.776, 13.301], [0.189, 0.71, 8.453], [9.818, 6.382, 7.463], [5.085, 6.188, 12.637], [0.458, 9.828, 7.62], [9.933, 0.17, 5.328], [6.906, 1.655, 9.892], [9.016, 1.282, 6.044], [0.966, 3.376, 11.525], [6.062, 6.858, 5.821], [9.58, 8.214, 10.276], [9.345, 1.273, 7.665], [4.539, 5.926, 7.887], [3.198, 9.479, 11.727], [2.402, 7.455, 7.356], [9.672, 4.645, 12.944], [9.585, 5.311, 5.153], [9.733, 9.668, 10.924], [0.855, 5.955, 11.067], [4.741, 8.423, 7.408], [5.617, 8.443, 11.151], [6.115, 7.458, 12.346], [5.104, 2.772, 8.509], [4.384, 4.747, 12.416], [5.697, 9.625, 5.33], [1.774, 3.389, 7.864], [0.015, 0.264, 9.996], [5.662, 4.224, 6.395], [5.494, 3.59, 12.104], [3.788, 7.325, 8.163], [3.634, 7.96, 9.632], [4.416, 4.679, 23.51], [7.916, 9.931, 23.528], [6.166, 2.014, 22.414], [7.916, 0.899, 22.136], [9.628, 7.507, 20.244], [7.824, 1.91, 18.081], [6.168, 8.637, 23.898], [4.417, 3.426, 21.926], [7.92, 8.681, 21.943], [1.45, 0.328, 16.207], [1.439, 8.19, 17.907], [6.164, 5.826, 23.943], [6.163, 0.58, 23.95], [7.918, 1.048, 15.409], [9.153, 9.636, 18.535], [2.592, 6.639, 18.575], [4.477, 9.042, 19.8], [1.201, 7.629, 15.838], [6.141, 7.472, 20.311], [4.416, 0.898, 22.128], [9.576, 6.044, 18.818], [0.787, 3.262, 19.74], [4.416, 9.933, 23.525], [0.916, 0.9, 22.129], [0.916, 4.68, 23.516], [7.882, 3.145, 19.655], [4.418, 8.678, 21.942], [6.48, 1.371, 16.716], [7.915, 4.678, 23.514], [4.072, 5.146, 18.782], [2.666, 0.583, 23.946], [6.134, 2.141, 20.318], [6.217, 9.95, 19.464], [3.072, 10.315, 19.063], [2.668, 7.269, 22.423], [9.663, 3.387, 23.889], [9.727, 1.99, 20.275], [2.655, 2.588, 20.335], [4.546, 3.321, 19.819], [8.822, 8.526, 16.878], [9.669, 8.639, 23.899], [7.763, 8.82, 19.857], [9.968, 6.831, 17.024], [5.895, 5.99, 16.525], [7.917, 6.154, 22.13], [9.665, 2.017, 22.418], [2.825, 1.676, 12.985], [9.668, 7.27, 22.424], [2.668, 5.827, 23.943], [10.026, 9.001, 15.369], [7.77, 7.399, 18.383], [1.182, 2.274, 18.044], [2.946, 2.43, 15.59], [2.667, 3.387, 23.881], [0.912, 3.427, 21.932], [9.667, 0.582, 23.95], [2.666, 2.016, 22.412], [7.916, 3.427, 21.928], [2.735, 7.73, 20.285], [9.666, 5.827, 23.944], [0.918, 6.152, 22.13], [10.365, 2.053, 13.644], [0.916, 8.677, 21.942], [7.484, 4.736, 15.912], [0.916, 9.934, 23.524], [6.167, 7.269, 22.422], [6.165, 3.385, 23.883], [2.919, 1.019, 17.313], [4.719, 0.193, 16.618], [4.528, 7.743, 18.252], [4.418, 6.152, 22.125], [2.666, 8.639, 23.896], [7.14, 3.803, 14.129], [3.72, 4.159, 13.842], [6.088, 6.13, 18.632], [6.13, 3.289, 16.462], [0.581, 6.23, 14.536], [5.156, 2.02, 14.249], [7.955, 4.884, 17.985], [9.506, 4.4, 19.924], [7.14, 9.094, 16.08], [6.285, 4.557, 19.837], [6.112, 8.38, 13.699], [1.828, 10.19, 13.342], [10.188, 1.816, 16.041], [1.109, 5.29, 18.943], [4.876, 8.352, 15.761], [9.554, 4.147, 15.61], [0.869, 9.546, 19.68], [2.704, 6.341, 16.551], [9.409, 6.437, 11.133], [8.071, 9.759, 13.843], [3.974, 4.361, 16.434]]}, "structure_after_r2SCAN": {"cell_angstrom": [10.5, 10.5, 29.0], "elements": "Si O O O O O Si Si Si O O Si O O O O Si O Si O O Si Si O O O Si O O Si O O Si Si O Si O Si O O Si Si Si O O O O O Si O O O O O O O O O Si O O O Si O Si O Si O O O Si O Hf Hf Hf O O O O O O O O O O O O Hf Hf Hf O O Hf Hf Hf O Hf Hf O Hf Hf O O O O O Hf O O O Hf Hf O Hf O O O Hf O Hf O O O O O O O O Hf O O O O O O Hf Hf Hf O Hf O O O O O O Zr O O O O O O O O Pr Pr O Pr O Pr O Zr Pr Pr", "tags": "111000101110100101011000000101000111100011001001010100101011011010010101222211222112211111121122212121211122111121112212211112222212212122211122111111111111111111111", "positions_angstrom": [[10.218, 3.137, 12.325], [8.956, 5.283, 9.685], [4.652, 0.177, 9.784], [1.648, 9.165, 5.428], [3.771, 7.743, 5.05], [7.476, 1.032, 5.691], [3.678, 2.656, 13.999], [8.667, 5.42, 8.104], [9.874, 5.432, 14.348], [10.276, 9.511, 12.397], [7.115, 1.602, 12.556], [5.131, 8.196, 5.837], [8.311, 10.428, 11.178], [7.151, 5.95, 7.984], [3.136, 3.356, 6.993], [3.313, 4.883, 11.228], [9.757, 3.975, 6.082], [8.537, 6.331, 14.616], [4.71, 3.02, 6.965], [2.732, 8.764, 14.74], [1.88, 4.348, 9.145], [0.182, 9.459, 6.044], [2.316, 7.725, 5.746], [6.136, 0.165, 7.713], [9.752, 8.157, 5.706], [8.655, 4.036, 7.27], [6.038, 0.501, 6.153], [7.727, 7.163, 11.959], [9.465, 2.635, 5.276], [1.776, 4.696, 10.723], [4.958, 1.707, 6.027], [1.26, 6.576, 5.327], [10.224, 6.617, 5.891], [4.245, 9.229, 10.533], [4.276, 2.725, 17.889], [7.883, 1.506, 11.109], [9.088, 2.578, 11.249], [5.891, 5.716, 6.995], [1.317, 1.88, 8.295], [0.708, 3.971, 6.799], [5.645, 1.175, 8.959], [6.375, 2.914, 13.204], [0.189, 0.71, 8.453], [9.818, 6.382, 7.463], [5.192, 6.314, 12.496], [0.458, 9.828, 7.62], [9.933, 0.17, 5.328], [6.924, 1.66, 9.856], [9.016, 1.282, 6.044], [1.054, 3.434, 11.466], [6.062, 6.858, 5.821], [9.63, 8.262, 10.168], [9.345, 1.273, 7.665], [4.539, 5.926, 7.887], [3.208, 9.54, 11.692], [2.402, 7.455, 7.356], [9.759, 4.685, 12.846], [9.585, 5.311, 5.153], [9.763, 9.683, 10.877], [0.922, 6.024, 11.012], [4.741, 8.423, 7.408], [5.659, 8.56, 11.043], [6.194, 7.605, 12.234], [5.104, 2.772, 8.509], [4.494, 4.875, 12.294], [5.697, 9.625, 5.33], [1.774, 3.389, 7.864], [0.058, 0.304, 10.005], [5.662, 4.224, 6.395], [5.599, 3.707, 11.998], [3.788, 7.325, 8.163], [3.63, 7.982, 9.624], [4.52, 4.963, 23.335], [8.02, 10.216, 23.353], [6.269, 2.299, 22.238], [8.02, 1.184, 21.961], [9.755, 7.768, 20.078], [7.968, 2.155, 17.904], [6.271, 8.921, 23.722], [4.52, 3.71, 21.75], [8.023, 8.965, 21.768], [1.598, 0.555, 15.942], [1.514, 8.367, 17.72], [6.267, 6.111, 23.768], [6.266, 0.865, 23.774], [8.006, 1.171, 15.325], [9.282, 9.875, 18.378], [2.703, 6.857, 18.396], [4.57, 9.285, 19.61], [1.303, 7.772, 15.653], [6.244, 7.736, 20.142], [4.52, 1.183, 21.953], [9.69, 6.274, 18.664], [0.893, 3.491, 19.557], [4.519, 10.218, 23.35], [1.019, 1.184, 21.954], [1.019, 4.965, 23.34], [7.993, 3.404, 19.467], [4.522, 8.963, 21.766], [6.567, 1.564, 16.594], [8.018, 4.963, 23.338], [4.184, 5.375, 18.612], [2.769, 0.867, 23.771], [6.244, 2.405, 20.139], [6.313, 10.19, 19.255], [3.142, 10.531, 18.9], [2.771, 7.553, 22.247], [9.766, 3.671, 23.713], [9.822, 2.244, 20.117], [2.757, 2.845, 20.168], [4.647, 3.569, 19.64], [8.944, 8.727, 16.729], [9.772, 8.924, 23.724], [7.864, 9.082, 19.681], [10.054, 7.005, 16.848], [6.007, 6.207, 16.353], [8.02, 6.439, 21.955], [9.769, 2.302, 22.242], [2.909, 1.836, 12.938], [9.771, 7.554, 22.248], [2.771, 6.112, 23.768], [10.142, 9.19, 15.223], [7.898, 7.622, 18.251], [1.228, 2.415, 17.9], [3.064, 2.675, 15.501], [2.771, 3.672, 23.706], [1.015, 3.711, 21.756], [9.77, 0.867, 23.775], [2.77, 2.3, 22.236], [8.019, 3.712, 21.753], [2.834, 7.975, 20.104], [9.769, 6.112, 23.768], [1.021, 6.436, 21.954], [10.424, 2.085, 13.531], [1.02, 8.962, 21.766], [7.594, 4.927, 15.773], [1.019, 10.218, 23.349], [6.27, 7.554, 22.246], [6.268, 3.669, 23.707], [3.008, 1.237, 17.121], [4.81, 0.362, 16.478], [4.634, 7.974, 18.078], [4.521, 6.436, 21.949], [2.77, 8.924, 23.72], [7.265, 3.943, 14.011], [3.858, 4.332, 13.75], [6.202, 6.378, 18.468], [6.246, 3.493, 16.345], [0.71, 6.319, 14.389], [5.262, 2.188, 14.174], [8.063, 5.109, 17.843], [9.621, 4.649, 19.78], [7.253, 9.195, 15.942], [6.387, 4.817, 19.675], [6.173, 8.528, 13.584], [1.83, 10.368, 13.253], [10.224, 1.962, 15.919], [1.228, 5.493, 18.759], [4.946, 8.531, 15.621], [9.676, 4.272, 15.516], [0.969, 9.732, 19.495], [2.85, 6.561, 16.383], [9.479, 6.506, 11.074], [8.153, 9.868, 13.725], [4.125, 4.575, 16.292]]}, "notes_on_the_results": {"known_limit": "Where our DFT code holds a lanthanide's 4f shell in the core, it uses pslibrary's PAW files with an added f projector. That projector was set by agreement with VASP, so a repeat in VASP isn't wholly independent. "}, "run_times": ["melt and quench of 2 cells with the learned potential PET-MAD, 64 runs (165 atoms): 2,134 to 5,197 s each on 4 vCPUs (AMD EPYC, Intel Xeon).", "r²SCAN relaxation in our DFT code, 128 runs (165 atoms): 143 to 984 s each on 16 vCPUs (AMD EPYC, Intel Xeon).", "HSE06 single point in our DFT code, 4 runs (165 atoms): 661 to 1,002 s each on 16 vCPUs (AMD EPYC, Intel Xeon)."]}